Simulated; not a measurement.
{"formula": "HfPt4Al3", "space_group": "R-3m", "property": "plasma frequency and Fermi velocity", "method": {"name": "r²SCAN", "program": "The DFT code and BoltzTraP2 26.3.1", "known_error": "In our tests on 28 metals, its plasma frequencies missed the measured ones by 13% in the median and were mostly too high, most of all in the magnets Fe and FeSn, at 1.7 and 2.6 times the measured."}, "notes": ["BoltzTraP2 interpolated the bands from 1404 irreducible k-points. The sums over the Fermi surface are at 300 K, without spin–orbit coupling. The plasma frequency is Drude's, unscreened. All electrons are taken to have one mean free path λ, which isn't calculated. Correlations that make electrons heavier are left out."], "values": {"plasma_frequency_eV": 4.85, "rms_fermi_velocity_1e5_m_per_s": 6.82, "resistivity_times_mean_free_path_1e-16_ohm_m2": 15.9, "lowest_plasma_frequency_eV": 4.2, "highest_plasma_frequency_eV": 5.15, "resistivity_times_mean_free_path_along_best_axis_1e-16_ohm_m2": 14.7, "resistivity_times_mean_free_path_along_worst_axis_1e-16_ohm_m2": 19.0}, "structure": {"cell": {"a": 4.259, "c": 23.865}, "sites": [["Hf", "3a", 0, 0, 0], ["Pt", "6c", 0, 0, 0.1315], ["Pt", "6c", 0, 0, 0.3955], ["Al", "3b", 0, 0, 0.5], ["Al", "6c", 0, 0, 0.2479]], "relaxed_in": "r²SCAN", "starting_structure": "a calculated one from the Alexandria database"}, "ground_state": {"method": "r²SCAN", "program": "dft", "energy_above_hull_meV_per_atom": 107, "magnetic_order": "none"}, "notes_on_the_results": {"notes": ["The plasma frequency is 5.15 eV in the ab plane and 4.20 along c, with a root mean square of 4.85. On their own k-mesh, these sums have 0.30 states per eV and atom at the Fermi level.", "The resistivity times λ is 14.7 × 10⁻¹⁶ Ω m² in the ab plane and 19.0 along c, with a harmonic mean of 15.9."]}, "run_times": {"this_property": ["r²SCAN single point with band energies (8 atoms, 400 k-points, bands at 80 k-points): 8 s on 4 vCPUs (AMD EPYC).", "r²SCAN single point with band energies, 6 runs (8 atoms, 400 k-points): from 8 s (bands at 213 k-points) to 13 s (bands at 1,404 k-points) on 16 vCPUs (AMD EPYC), summing to 61 s.", "BoltzTraP2, band interpolation and Boltzmann transport, 4 runs (8 atoms, 6 bands): from 9 s (80 irreducible k-points) to 22 s (1,404 irreducible k-points) on 4 vCPUs (AMD EPYC), summing to 50 s.", "Together these used 20 vCPU-minutes."]}}